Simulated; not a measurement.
{"material": "amorphous Si₁O₁.₇₁N₀.₁₉ on In₂AsP", "family": "amorphous insulators on silicon, germanium and other cubic channels", "design": {"channel": "In2AsP", "host": "Si", "guest": null, "share": 0.5, "nitrogen": 0.1}, "what": "one periodic stack of amorphous Si₁O₁.₇₁N₀.₁₉ and In₂AsP(001), with two interfaces", "formula": "In48As20N12O110P20Si58", "method": "A stack is periodic, with two abrupt interfaces on In₂AsP(001), and has no native oxide, interlayer, hydrogen or fixed charge. Both of the channel's faces end in In. The insulator has just enough extra anions to take the electrons of the faces' cut bonds. The channel is an unstrained, ordered cell of eight atoms, and not a random alloy. The insulator was melted and quenched between the faces by the learned potential PET-MAD, with every mass set to 25 u, under restraints that keep the channel whole, its back bonds free of anions, the anions apart and the film unpolarised. Then r²SCAN relaxed it for up to about eight steps at one k-point, with the channel's inner planes held, and lined up the two sides by the potentials at their atoms. The insulator's edges are medians over 6 cells of the glass alone, which PET-MAD quenched and r²SCAN relaxed. They are from PBE0 with 1/ε∞ of exact exchange, in one snapshot of PET-MAD's zero-point and 300 K vibrations. The channel's edges are HSE06's at r²SCAN's lattice, with the valence edge raised as spin–orbit coupling raises r²SCAN's. The code is our DFT code, but for the channel's lattice and spin–orbit shift and the glass's ε∞, which are VASP's.", "check_against_measurements": {"summary": "This method failed its check, against internal photoemission from one group on 12 channels and photoemission from seven groups on silicon. Between channels, a change in the insulator's conduction edge over the channel's valence edge was 0.68 eV off (root mean square), where 0.5 was allowed and predicting no change gives 0.70. A change of insulator was 0.69 eV off for electrons, against 0.64, and 0.87 for holes, against 0.92. Without silica, both were about twice as far off as predicting no change. Against internal photoemission, the conduction edges of insulators other than silica lay 0.5 eV too low on silicon, on average, and 0.5 eV too high on germanium. Barriers for holes were 0.7 eV too high on average, and Al₂O₃'s and HfO₂'s on silicon 0.9 to 2.3 eV too high. Nine of the alloy channels weren't compared, SiGe among them. The channel's gap, which the barrier for electrons subtracts, is unchecked, as are the density, the permittivity and the bonds.", "properties": {}}, "caveats": ["The potential feels no long-range field, and it sets where the ions near the interface end up, and so the interface's dipole. Melting eight pairs again in r²SCAN moved their mean barriers by up to 0.7 eV, and the standard errors leave that out.", "A stack has a gap if r²SCAN gives it over 0.3 eV at its one k-point. The others are averaged in, and the mean is unsound if they are the majority.", "By our own rule, a cell is partly crystallised if its cations' strongest Bragg peak is over half a perfect crystal's. Glassy ones have 0.15 to 0.4 of it, and some lie between.", "The hybrid's gaps of these glasses can miss those of real films by about 2 eV either way. Silica's is 9.9 eV against a measured 8.9 (Afanas'ev and Stesmans, 2000)."], "this_stack": {"electron_barrier_ev": 4.588, "hole_barrier_ev": 3.215, "r2scan_gap_at_one_k_point_ev": 0.897}, "mean_of_all_stacks": {"electron_barrier_ev": 4.874, "hole_barrier_ev": 2.929, "percent_with_a_gap": 50.0}, "partly_crystallised": false, "strongest_bragg_peak_of_the_cations": 0.207, "mean_atom_of_the_channel_faces": {"bonds_to_insulator_anions": 2.188, "bonds_to_insulator_cations": 0.25, "bonds_along_the_face": 0.0, "share_with_under_four_bonds": 0.062}, "largest_force_left_ev_angstrom": 0.115, "quench_ps": 13.8, "structure_from_learned_potential": {"lattice_angstrom": [[12.012, 0.0, 0.0], [0.0, 12.012, 0.0], [0.0, 0.0, 34.335]], "sites_fractional": [["In", 0.9519, 0.9658, 0.4439], ["In", 0.2726, 0.2723, 0.448], ["In", 0.0042, 0.5009, 0.4194], ["In", 0.2605, 0.8063, 0.4412], ["In", 0.4979, 0.0052, 0.4344], ["In", 0.7767, 0.2849, 0.4316], ["In", 0.5125, 0.5338, 0.4372], ["In", 0.7442, 0.7488, 0.4362], ["P", 0.1454, 0.3738, 0.393], ["As", 0.3741, 0.1422, 0.3955], ["P", 0.1178, 0.8966, 0.3967], ["As", 0.3758, 0.6578, 0.3969], ["P", 0.6246, 0.3901, 0.3944], ["As", 0.8809, 0.127, 0.3952], ["P", 0.6238, 0.878, 0.3939], ["As", 0.8744, 0.6398, 0.3874], ["In", 0.012, 0.2517, 0.3507], ["In", 0.2473, 0.01, 0.3515], ["In", 0.0172, 0.7623, 0.3492], ["In", 0.256, 0.5119, 0.3514], ["In", 0.5099, 0.2561, 0.3506], ["In", 0.7483, 0.0064, 0.3507], ["In", 0.5091, 0.7573, 0.3486], ["In", 0.747, 0.5029, 0.3482], ["P", 0.125, 0.125, 0.3061], ["As", 0.375, 0.375, 0.3061], ["P", 0.125, 0.625, 0.3061], ["As", 0.375, 0.875, 0.3061], ["P", 0.625, 0.125, 0.3061], ["As", 0.875, 0.375, 0.3061], ["P", 0.625, 0.625, 0.3061], ["As", 0.875, 0.875, 0.3061], ["In", 0.004, 0.0, 0.2624], ["In", 0.246, 0.25, 0.2624], ["In", 0.004, 0.5, 0.2624], ["In", 0.246, 0.75, 0.2624], ["In", 0.504, 0.0, 0.2624], ["In", 0.746, 0.25, 0.2624], ["In", 0.504, 0.5, 0.2624], ["In", 0.746, 0.75, 0.2624], ["P", 0.125, 0.375, 0.2186], ["As", 0.375, 0.125, 0.2186], ["P", 0.125, 0.875, 0.2186], ["As", 0.375, 0.625, 0.2186], ["P", 0.625, 0.375, 0.2186], ["As", 0.875, 0.125, 0.2186], ["P", 0.625, 0.875, 0.2186], ["As", 0.875, 0.625, 0.2186], ["In", 0.004, 0.25, 0.1749], ["In", 0.246, 0.0, 0.1749], ["In", 0.004, 0.75, 0.1749], ["In", 0.246, 0.5, 0.1749], ["In", 0.504, 0.25, 0.1749], ["In", 0.746, 0.0, 0.1749], ["In", 0.504, 0.75, 0.1749], ["In", 0.746, 0.5, 0.1749], ["P", 0.125, 0.125, 0.1312], ["As", 0.375, 0.375, 0.1312], ["P", 0.125, 0.625, 0.1312], ["As", 0.375, 0.875, 0.1312], ["P", 0.625, 0.125, 0.1312], ["As", 0.875, 0.375, 0.1312], ["P", 0.625, 0.625, 0.1312], ["As", 0.875, 0.875, 0.1312], ["In", 0.01, 0.9977, 0.0895], ["In", 0.2443, 0.25, 0.0883], ["In", 0.9967, 0.5091, 0.0849], ["In", 0.2464, 0.7471, 0.0874], ["In", 0.5112, 0.9966, 0.0889], ["In", 0.7489, 0.2488, 0.0867], ["In", 0.5025, 0.504, 0.0871], ["In", 0.744, 0.7467, 0.0874], ["P", 0.1352, 0.3879, 0.0479], ["As", 0.3762, 0.1187, 0.0485], ["P", 0.1351, 0.8806, 0.0462], ["As", 0.3762, 0.6297, 0.0413], ["P", 0.6309, 0.3858, 0.0436], ["As", 0.877, 0.1123, 0.0464], ["P", 0.6377, 0.8841, 0.0456], ["As", 0.8489, 0.6141, 0.0406], ["In", 0.0092, 0.2515, 0.0144], ["In", 0.2634, 0.9991, 0.9988], ["In", 0.9881, 0.7658, 0.0099], ["In", 0.2605, 0.4906, 0.9973], ["In", 0.4962, 0.2622, 0.0106], ["In", 0.8112, 0.9406, 0.0007], ["In", 0.506, 0.7705, 0.0038], ["In", 0.6877, 0.5275, 0.9881], ["O", 0.9085, 0.3154, 0.8984], ["O", 0.4796, 0.9756, 0.6739], ["Si", 0.7532, 0.151, 0.5716], ["O", 0.7731, 0.0524, 0.9578], ["Si", 0.1613, 0.2102, 0.9456], ["Si", 0.7572, 0.9653, 0.8373], ["O", 0.8049, 0.2356, 0.7465], ["O", 0.8729, 0.0114, 0.8181], ["Si", 0.6457, 0.1774, 0.4988], ["O", 0.8991, 0.336, 0.9774], ["Si", 0.9321, 0.3056, 0.6337], ["N", 0.8485, 0.5898, 0.745], ["O", 0.6341, 0.4439, 0.9397], ["Si", 0.4381, 0.1002, 0.6645], ["O", 0.1676, 0.1724, 0.9912], ["O", 0.7151, 0.4772, 0.673], ["O", 0.6315, 0.4427, 0.8623], ["Si", 0.4161, 0.4994, 0.7302], ["Si", 0.1101, 0.9858, 0.9178], ["Si", 0.1939, 0.6895, 0.8472], ["Si", 0.8425, 0.4656, 0.6588], ["Si", 0.01, 0.7828, 0.897], ["N", 0.3238, 0.3224, 0.5102], ["O", 0.5727, 0.0076, 0.9277], ["O", 0.1803, 0.9358, 0.9532], ["Si", 0.8618, 0.5404, 0.7883], ["Si", 0.0579, 0.5861, 0.6638], ["O", 0.3565, 0.8389, 0.7524], ["Si", 0.2627, 0.8448, 0.7861], ["O", 0.2225, 0.5239, 0.5087], ["O", 0.1655, 0.9163, 0.7655], ["O", 0.8945, 0.4075, 0.4561], ["O", 0.4841, 0.5695, 0.8973], ["N", 0.6223, 0.6799, 0.9708], ["O", 0.3046, 0.3779, 0.6348], ["Si", 0.9522, 0.8807, 0.6909], ["O", 0.2847, 0.182, 0.7674], ["Si", 0.9692, 0.2726, 0.8595], ["Si", 0.6073, 0.3991, 0.6781], ["O", 0.1439, 0.173, 0.4642], ["O", 0.392, 0.1117, 0.5256], ["Si", 0.3568, 0.1811, 0.808], ["Si", 0.9622, 0.3712, 0.9383], ["Si", 0.1277, 0.6189, 0.506], ["O", 0.2257, 0.2961, 0.7011], ["O", 0.0607, 0.3629, 0.8484], ["Si", 0.1236, 0.7202, 0.587], ["O", 0.6729, 0.225, 0.8071], ["O", 0.609, 0.101, 0.4631], ["Si", 0.7145, 0.1797, 0.7164], ["Si", 0.7826, 0.7129, 0.8578], ["O", 0.9236, 0.3635, 0.6771], ["Si", 0.8328, 0.0678, 0.6461], ["Si", 0.9173, 0.649, 0.7104], ["O", 0.4795, 0.1968, 0.9567], ["O", 0.4562, 0.7202, 0.5508], ["Si", 0.0329, 0.9104, 0.6291], ["O", 0.28, 0.8963, 0.6695], ["O", 0.1978, 0.014, 0.5154], ["O", 0.0637, 0.8362, 0.6678], ["O", 0.0186, 0.5528, 0.4852], ["O", 0.7478, 0.0159, 0.8808], ["O", 0.8727, 0.204, 0.5616], ["Si", 0.9673, 0.107, 0.8145], ["O", 0.1934, 0.075, 0.7085], ["Si", 0.5549, 0.2575, 0.6095], ["Si", 0.9914, 0.2681, 0.5575], ["O", 0.3729, 0.5157, 0.8334], ["O", 0.7521, 0.8315, 0.8375], ["O", 0.7254, 0.8545, 0.9346], ["Si", 0.0936, 0.018, 0.7484], ["O", 0.4768, 0.1311, 0.7979], ["O", 0.9724, 0.3779, 0.5303], ["Si", 0.3297, 0.4195, 0.805], ["O", 0.4419, 0.2822, 0.58], ["O", 0.3674, 0.936, 0.4734], ["Si", 0.6901, 0.4976, 0.8248], ["Si", 0.0956, 0.471, 0.823], ["O", 0.5288, 0.4603, 0.7089], ["O", 0.1986, 0.4351, 0.7957], ["O", 0.0831, 0.6526, 0.5488], ["O", 0.1979, 0.5406, 0.9451], ["O", 0.6927, 0.6795, 0.8916], ["Si", 0.3337, 0.4563, 0.4964], ["O", 0.4592, 0.3573, 0.9034], ["O", 0.8901, 0.238, 0.8183], ["O", 0.6193, 0.5741, 0.5462], ["O", 0.4156, 0.9037, 0.9718], ["O", 0.9116, 0.1752, 0.6411], ["N", 0.4247, 0.6229, 0.7531], ["O", 0.816, 0.5282, 0.5169], ["O", 0.855, 0.8428, 0.4637], ["Si", 0.3752, 0.802, 0.5751], ["Si", 0.2971, 0.9866, 0.8601], ["O", 0.8994, 0.732, 0.8796], ["Si", 0.4495, 0.7539, 0.7362], ["Si", 0.5276, 0.6509, 0.7878], ["O", 0.88, 0.7822, 0.7082], ["O", 0.1059, 0.776, 0.8645], ["Si", 0.4687, 0.9221, 0.9278], ["O", 0.6533, 0.0075, 0.8113], ["Si", 0.48, 0.587, 0.5503], ["O", 0.4426, 0.5354, 0.507], ["O", 0.3542, 0.4439, 0.4492], ["O", 0.5644, 0.7633, 0.7628], ["O", 0.7588, 0.0609, 0.6065], ["Si", 0.7059, 0.9886, 0.9247], ["O", 0.4553, 0.7665, 0.6896], ["O", 0.2807, 0.2327, 0.9252], ["Si", 0.6941, 0.5736, 0.508], ["O", 0.43, 0.83, 0.6172], ["O", 0.991, 0.5153, 0.7998], ["O", 0.0683, 0.6133, 0.9992], ["O", 0.7634, 0.0894, 0.686], ["O", 0.0306, 0.3069, 0.601], ["O", 0.9974, 0.9113, 0.9112], ["N", 0.7864, 0.6038, 0.8274], ["O", 0.3572, 0.3037, 0.8261], ["Si", 0.1034, 0.1067, 0.5021], ["N", 0.913, 0.5855, 0.6633], ["O", 0.3163, 0.4987, 0.6986], ["N", 0.9063, 0.9483, 0.649], ["O", 0.5285, 0.1481, 0.6349], ["O", 0.3081, 0.6906, 0.8725], ["Si", 0.4149, 0.4129, 0.6106], ["N", 0.415, 0.524, 0.5852], ["N", 0.0553, 0.1117, 0.7792], ["O", 0.3147, 0.0971, 0.644], ["O", 0.3658, 0.9155, 0.5509], ["O", 0.3762, 0.3712, 0.9774], ["O", 0.2179, 0.7252, 0.802], ["Si", 0.6402, 0.7465, 0.9283], ["Si", 0.4194, 0.2432, 0.5309], ["Si", 0.3296, 0.9946, 0.5155], ["O", 0.9895, 0.0424, 0.4942], ["O", 0.7416, 0.2653, 0.4882], ["O", 0.6274, 0.1116, 0.7435], ["O", 0.0458, 0.7121, 0.9352], ["Si", 0.4161, 0.6179, 0.8607], ["O", 0.4064, 0.1676, 0.7043], ["Si", 0.0752, 0.5883, 0.9525], ["O", 0.3164, 0.9035, 0.8239], ["Si", 0.5565, 0.4534, 0.9022], ["O", 0.2527, 0.7521, 0.5818], ["O", 0.6911, 0.0985, 0.5345], ["Si", 0.922, 0.4596, 0.4987], ["O", 0.1102, 0.6458, 0.6255], ["N", 0.7816, 0.4195, 0.7982], ["O", 0.9926, 0.9713, 0.7224], ["O", 0.0856, 0.1894, 0.5397], ["O", 0.1195, 0.016, 0.6323], ["O", 0.6507, 0.278, 0.6932], ["O", 0.5951, 0.5376, 0.7937], ["Si", 0.2408, 0.4102, 0.6749], ["O", 0.0846, 0.1161, 0.9256], ["O", 0.9771, 0.5057, 0.935], ["O", 0.6703, 0.2495, 0.5876], ["O", 0.4919, 0.6926, 0.8311], ["O", 0.5203, 0.8016, 0.9153], ["O", 0.8412, 0.3981, 0.6164], ["Si", 0.7837, 0.2848, 0.7901], ["O", 0.0504, 0.8359, 0.5908], ["O", 0.3915, 0.4076, 0.7635], ["O", 0.5444, 0.2572, 0.5148], ["O", 0.167, 0.7225, 0.481], ["Si", 0.399, 0.2899, 0.9384], ["Si", 0.6067, 0.117, 0.79], ["Si", 0.2213, 0.0156, 0.6623], ["N", 0.652, 0.6189, 0.4659], ["O", 0.1235, 0.467, 0.6657], ["Si", 0.2811, 0.1889, 0.7211], ["O", 0.0586, 0.646, 0.7068], ["O", 0.1744, 0.9772, 0.8769], ["N", 0.533, 0.3734, 0.6362], ["O", 0.3046, 0.1095, 0.8423], ["O", 0.0901, 0.3241, 0.9427], ["Si", 0.4112, 0.8644, 0.6616], ["O", 0.0136, 0.1457, 0.8576], ["O", 0.1396, 0.5675, 0.8517], ["O", 0.3829, 0.9644, 0.8951]]}, "structure_after_r2scan": {"lattice_angstrom": [[12.012, 0.0, 0.0], [0.0, 12.012, 0.0], [0.0, 0.0, 34.335]], "sites_fractional": [["In", 0.9472, 0.9538, 0.4422], ["In", 0.2669, 0.254, 0.4458], ["In", 0.0013, 0.4921, 0.4187], ["In", 0.2558, 0.7915, 0.4403], ["In", 0.4959, 0.9917, 0.4334], ["In", 0.7704, 0.2736, 0.4301], ["In", 0.5076, 0.5211, 0.4376], ["In", 0.7394, 0.7364, 0.436], ["P", 0.1418, 0.3644, 0.3924], ["As", 0.3742, 0.1305, 0.3945], ["P", 0.1153, 0.888, 0.3965], ["As", 0.3729, 0.6472, 0.3969], ["P", 0.6215, 0.3837, 0.3938], ["As", 0.879, 0.1188, 0.3946], ["P", 0.6222, 0.8678, 0.3931], ["As", 0.8735, 0.6327, 0.3873], ["In", 0.0066, 0.2466, 0.3505], ["In", 0.2433, 0.0041, 0.3516], ["In", 0.0136, 0.7574, 0.3491], ["In", 0.2521, 0.5062, 0.3517], ["In", 0.5062, 0.2511, 0.3505], ["In", 0.7444, 0.0018, 0.3509], ["In", 0.5034, 0.7507, 0.3485], ["In", 0.7439, 0.4991, 0.3482], ["P", 0.125, 0.125, 0.3061], ["As", 0.375, 0.375, 0.3061], ["P", 0.125, 0.625, 0.3061], ["As", 0.375, 0.875, 0.3061], ["P", 0.625, 0.125, 0.3061], ["As", 0.875, 0.375, 0.3061], ["P", 0.625, 0.625, 0.3061], ["As", 0.875, 0.875, 0.3061], ["In", 0.004, 0.0, 0.2624], ["In", 0.246, 0.25, 0.2624], ["In", 0.004, 0.5, 0.2624], ["In", 0.246, 0.75, 0.2624], ["In", 0.504, 0.0, 0.2624], ["In", 0.746, 0.25, 0.2624], ["In", 0.504, 0.5, 0.2624], ["In", 0.746, 0.75, 0.2624], ["P", 0.125, 0.375, 0.2186], ["As", 0.375, 0.125, 0.2186], ["P", 0.125, 0.875, 0.2186], ["As", 0.375, 0.625, 0.2186], ["P", 0.625, 0.375, 0.2186], ["As", 0.875, 0.125, 0.2186], ["P", 0.625, 0.875, 0.2186], ["As", 0.875, 0.625, 0.2186], ["In", 0.004, 0.25, 0.1749], ["In", 0.246, 0.0, 0.1749], ["In", 0.004, 0.75, 0.1749], ["In", 0.246, 0.5, 0.1749], ["In", 0.504, 0.25, 0.1749], ["In", 0.746, 0.0, 0.1749], ["In", 0.504, 0.75, 0.1749], ["In", 0.746, 0.5, 0.1749], ["P", 0.125, 0.125, 0.1312], ["As", 0.375, 0.375, 0.1312], ["P", 0.125, 0.625, 0.1312], ["As", 0.375, 0.875, 0.1312], ["P", 0.625, 0.125, 0.1312], ["As", 0.875, 0.375, 0.1312], ["P", 0.625, 0.625, 0.1312], ["As", 0.875, 0.875, 0.1312], ["In", 0.0119, 0.9918, 0.089], ["In", 0.2454, 0.2474, 0.0886], ["In", 0.9989, 0.5056, 0.0842], ["In", 0.2481, 0.7449, 0.0869], ["In", 0.5061, 0.9995, 0.0892], ["In", 0.7453, 0.2533, 0.0881], ["In", 0.5007, 0.5056, 0.0866], ["In", 0.7483, 0.7457, 0.0866], ["P", 0.1385, 0.3816, 0.0464], ["As", 0.3693, 0.113, 0.0467], ["P", 0.1334, 0.8752, 0.0426], ["As", 0.373, 0.6252, 0.0385], ["P", 0.6287, 0.3852, 0.0427], ["As", 0.8811, 0.1222, 0.0482], ["P", 0.6247, 0.8776, 0.0448], ["As", 0.8487, 0.6122, 0.0375], ["In", 0.0183, 0.2466, 0.0103], ["In", 0.2667, 0.9909, 0.9943], ["In", 0.0112, 0.7318, 0.0092], ["In", 0.2602, 0.4829, 0.9933], ["In", 0.4881, 0.2615, 0.0117], ["In", 0.7503, 0.0033, 0.0065], ["In", 0.5022, 0.7607, 0.9985], ["In", 0.6804, 0.5162, 0.9848], ["O", 0.9126, 0.2944, 0.8915], ["O", 0.4785, 0.9466, 0.6692], ["Si", 0.753, 0.1248, 0.5676], ["O", 0.7809, 0.0342, 0.9507], ["Si", 0.1661, 0.1918, 0.94], ["Si", 0.7607, 0.9371, 0.8314], ["O", 0.8004, 0.2082, 0.7423], ["O", 0.8731, 0.9844, 0.8104], ["Si", 0.6454, 0.1619, 0.4958], ["O", 0.9079, 0.3114, 0.9701], ["Si", 0.9296, 0.2771, 0.6307], ["N", 0.846, 0.559, 0.7413], ["O", 0.6365, 0.4262, 0.9372], ["Si", 0.4362, 0.0709, 0.6598], ["O", 0.1639, 0.159, 0.9862], ["O", 0.7146, 0.4501, 0.6695], ["O", 0.635, 0.4182, 0.8597], ["Si", 0.4164, 0.4709, 0.7275], ["Si", 0.1133, 0.963, 0.9142], ["Si", 0.1893, 0.6589, 0.8468], ["Si", 0.8419, 0.4376, 0.6557], ["Si", 0.0043, 0.7602, 0.8991], ["N", 0.3217, 0.3003, 0.5072], ["O", 0.58, 0.9916, 0.9223], ["O", 0.1821, 0.9171, 0.9508], ["Si", 0.864, 0.511, 0.7845], ["Si", 0.0576, 0.5581, 0.6613], ["O", 0.3457, 0.8053, 0.7493], ["Si", 0.2574, 0.818, 0.7843], ["O", 0.2223, 0.5039, 0.5058], ["O", 0.1618, 0.8934, 0.7646], ["O", 0.8907, 0.393, 0.4535], ["O", 0.4857, 0.5456, 0.8941], ["N", 0.6166, 0.6665, 0.9666], ["O", 0.3046, 0.3504, 0.6323], ["Si", 0.9493, 0.8518, 0.6882], ["O", 0.2868, 0.1529, 0.7629], ["Si", 0.9719, 0.244, 0.8533], ["Si", 0.6058, 0.3735, 0.6743], ["O", 0.1448, 0.1447, 0.4608], ["O", 0.3909, 0.089, 0.5231], ["Si", 0.3544, 0.1521, 0.8042], ["Si", 0.9688, 0.3494, 0.9309], ["Si", 0.1262, 0.5973, 0.5039], ["O", 0.2227, 0.2661, 0.6973], ["O", 0.0685, 0.3278, 0.8414], ["Si", 0.1223, 0.6937, 0.5851], ["O", 0.6718, 0.196, 0.8034], ["O", 0.6123, 0.0929, 0.4576], ["Si", 0.7091, 0.1528, 0.7126], ["Si", 0.7852, 0.6864, 0.8549], ["O", 0.9217, 0.3345, 0.674], ["Si", 0.8293, 0.0396, 0.6424], ["Si", 0.9155, 0.6199, 0.7075], ["O", 0.4874, 0.1851, 0.9586], ["O", 0.4516, 0.6938, 0.5465], ["Si", 0.0297, 0.8825, 0.6266], ["O", 0.2784, 0.8665, 0.6648], ["O", 0.196, 0.9906, 0.5136], ["O", 0.0614, 0.8088, 0.6651], ["O", 0.017, 0.5319, 0.4835], ["O", 0.7559, 0.99, 0.8748], ["O", 0.8726, 0.178, 0.5577], ["Si", 0.9661, 0.0816, 0.8081], ["O", 0.1932, 0.045, 0.7043], ["Si", 0.5542, 0.2313, 0.6061], ["Si", 0.99, 0.2447, 0.5544], ["O", 0.3769, 0.4856, 0.8305], ["O", 0.7596, 0.8033, 0.8325], ["O", 0.7264, 0.833, 0.9291], ["Si", 0.091, 0.9919, 0.745], ["O", 0.475, 0.0991, 0.7966], ["O", 0.9695, 0.3551, 0.5275], ["Si", 0.3341, 0.3906, 0.8016], ["O", 0.4399, 0.2568, 0.577], ["O", 0.3659, 0.9172, 0.4713], ["Si", 0.6939, 0.4729, 0.8222], ["Si", 0.0989, 0.4402, 0.8175], ["O", 0.5277, 0.4372, 0.7044], ["O", 0.2047, 0.4107, 0.7905], ["O", 0.0811, 0.6266, 0.5469], ["O", 0.201, 0.5311, 0.9391], ["O", 0.6879, 0.6582, 0.887], ["Si", 0.3316, 0.4342, 0.4935], ["O", 0.4653, 0.3329, 0.9009], ["O", 0.89, 0.2118, 0.8128], ["O", 0.6164, 0.5485, 0.5442], ["O", 0.4201, 0.8973, 0.9671], ["O", 0.9093, 0.1464, 0.6373], ["N", 0.4242, 0.5937, 0.7506], ["O", 0.8151, 0.5102, 0.5151], ["O", 0.8487, 0.8336, 0.4626], ["Si", 0.3736, 0.7755, 0.5721], ["Si", 0.2964, 0.961, 0.8558], ["O", 0.8956, 0.7094, 0.8805], ["Si", 0.4436, 0.7253, 0.7336], ["Si", 0.5266, 0.6266, 0.785], ["O", 0.8771, 0.7527, 0.7047], ["O", 0.1055, 0.7378, 0.8701], ["Si", 0.4724, 0.9099, 0.9227], ["O", 0.6537, 0.9775, 0.8067], ["Si", 0.4776, 0.5609, 0.5474], ["O", 0.4428, 0.5114, 0.5034], ["O", 0.3502, 0.4244, 0.4462], ["O", 0.5581, 0.7402, 0.7599], ["O", 0.7592, 0.0326, 0.6018], ["Si", 0.7124, 0.9649, 0.9185], ["O", 0.4513, 0.7379, 0.687], ["O", 0.2909, 0.2077, 0.9234], ["Si", 0.6933, 0.5563, 0.5067], ["O", 0.4311, 0.7975, 0.6139], ["O", 0.9933, 0.4805, 0.794], ["O", 0.0779, 0.5747, 0.9968], ["O", 0.7569, 0.0633, 0.6815], ["O", 0.0288, 0.2805, 0.5982], ["O", 0.9976, 0.8909, 0.9104], ["N", 0.7948, 0.5748, 0.8256], ["O", 0.357, 0.2741, 0.8228], ["Si", 0.1031, 0.0841, 0.4999], ["N", 0.9133, 0.5568, 0.6599], ["O", 0.314, 0.4683, 0.6969], ["N", 0.9034, 0.9206, 0.6463], ["O", 0.5265, 0.1206, 0.6305], ["O", 0.3066, 0.6593, 0.8699], ["Si", 0.413, 0.386, 0.6074], ["N", 0.4092, 0.4951, 0.5807], ["N", 0.053, 0.0933, 0.7726], ["O", 0.3135, 0.0659, 0.6389], ["O", 0.3651, 0.8909, 0.5487], ["O", 0.3749, 0.3594, 0.9737], ["O", 0.2049, 0.7038, 0.8021], ["Si", 0.6379, 0.7289, 0.9233], ["Si", 0.4166, 0.2209, 0.5282], ["Si", 0.3279, 0.9723, 0.514], ["O", 0.9874, 0.0222, 0.4934], ["O", 0.7392, 0.2536, 0.487], ["O", 0.6218, 0.0853, 0.7398], ["O", 0.0303, 0.6945, 0.9404], ["Si", 0.4156, 0.5899, 0.8573], ["O", 0.4041, 0.139, 0.6992], ["Si", 0.0756, 0.5651, 0.9492], ["O", 0.3206, 0.8755, 0.8207], ["Si", 0.5599, 0.431, 0.8992], ["O", 0.2505, 0.7275, 0.5786], ["O", 0.6905, 0.0768, 0.5296], ["Si", 0.9192, 0.4396, 0.4968], ["O", 0.112, 0.619, 0.6235], ["N", 0.78, 0.3923, 0.7947], ["O", 0.9902, 0.941, 0.72], ["O", 0.0876, 0.1712, 0.536], ["O", 0.1173, 0.9872, 0.6286], ["O", 0.646, 0.2511, 0.6892], ["O", 0.5998, 0.5179, 0.7917], ["Si", 0.2394, 0.3817, 0.6723], ["O", 0.0947, 0.0954, 0.9191], ["O", 0.9806, 0.485, 0.9295], ["O", 0.6693, 0.222, 0.584], ["O", 0.4877, 0.6681, 0.828], ["O", 0.5189, 0.7869, 0.9108], ["O", 0.839, 0.3692, 0.6133], ["Si", 0.7809, 0.258, 0.7859], ["O", 0.0469, 0.8076, 0.5883], ["O", 0.4, 0.3772, 0.7608], ["O", 0.5409, 0.236, 0.5118], ["O", 0.1613, 0.7009, 0.4781], ["Si", 0.4054, 0.2712, 0.937], ["Si", 0.6044, 0.0882, 0.7867], ["Si", 0.2201, 0.9862, 0.6582], ["N", 0.6504, 0.6051, 0.4651], ["O", 0.1226, 0.4389, 0.6628], ["Si", 0.2795, 0.1592, 0.7168], ["O", 0.0567, 0.6176, 0.7042], ["O", 0.1755, 0.9414, 0.8735], ["N", 0.5331, 0.3482, 0.632], ["O", 0.2913, 0.0821, 0.8366], ["O", 0.0984, 0.3066, 0.9336], ["Si", 0.4099, 0.8345, 0.6582], ["O", 0.0104, 0.1149, 0.8522], ["O", 0.1366, 0.5358, 0.8477], ["O", 0.3863, 0.9534, 0.8905]]}, "definitions": "The barrier for holes is the channel's valence edge less the insulator's, and that for electrons is the insulator's conduction edge less the channel's. By our own rule, the glass's valence edge passes over one filled level for every 20 anions, which in oxides usually puts it 0.2 to 0.7 eV under the highest, and with nitrogen can put it further. Its conduction edge passes over up to as many empty levels that are spread over fewer than ten atoms.", "run_times": ["r²SCAN and HSE06 on the channel's crystal in our DFT code (8 atoms): 118 s on 16 vCPUs (AMD EPYC).", "melt, quench and vibrations of the glass with PET-MAD, 6 runs (119 atoms): 1,652 to 2,579 s each on 4 vCPUs (AMD EPYC).", "r²SCAN relaxation of the glass in our DFT code, 6 runs (119 atoms): 101 to 241 s each on 16 vCPUs (AMD EPYC, Intel Xeon).", "levels of the glass in our DFT code, once with HSE06 and twice with dielectric-dependent PBE0, 6 runs (119 atoms): 208 to 285 s each on 16 vCPUs (AMD EPYC).", "melt and quench of the insulator on the channel with PET-MAD, 10 runs (268 atoms): 593 to 1,641 s each on 16 vCPUs (AMD EPYC, Intel Xeon).", "r²SCAN relaxation of the stack in our DFT code, 10 runs (268 atoms): 239 to 517 s each on 16 vCPUs (AMD EPYC, Intel Xeon)."]}